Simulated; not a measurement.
{"formula": "SbSiTe3", "space_group": "R-3", "property": "self-trapping of a carrier as a small polaron", "of": {"carrier": "hole"}, "method": {"name": "r²SCAN+rVV10 supercell at one k-point, searched from several distortions in PBEsol, with the carrier's self-interaction avoided by taking its energy from an orbital of the distorted, neutral cell and its forces from a run with a twentieth of it", "program": "VASP 6.6.1, with our DFT code for the permittivities", "known_error": "In 34 cases in oxides and halides, of which only three were free holes, it agreed with measurement on whether a carrier traps itself."}, "notes": ["A starting distortion around a single atom was calculated for Te and Sb, and for no other element.", "The values leave out spin–orbit coupling.", "The remaining notes are on the crystal's structure and ground state.", "Without spin–orbit coupling, a narrow gap in r²SCAN+rVV10 of a compound of Sb, Te, Hg or Tl can be too wide as well as too narrow.", "With spin–orbit coupling a gap in r²SCAN+rVV10 is usually too narrow, so it needn't be nearer the real one than the gap without."], "values": {"trapping_energy_eV": 0.0}, "structure": {"cell": {"a": 7.204, "c": 21.642}, "sites": [["Sb", "6c", 0, 0, 0.1666], ["Si", "6c", 0, 0, 0.4468], ["Te", "18f", -0.0001, 0.3321, 0.5904]], "relaxed_in": "r²SCAN+rVV10", "starting_structure": "a calculated one from the Open Quantum Materials Database"}, "ground_state": {"method": "r²SCAN+rVV10", "program": "our DFT code", "energy_above_hull_meV_per_atom": 0, "magnetic_order": "none"}, "notes_on_the_results": {"notes": ["The supercell has 50 atoms, and its images lie 11.0 Å apart. In that cell, at one mean-value k-point, away from Γ, VASP relaxed five starting distortions with PBEsol, in which none bound the hole, and then the likeliest of them with r²SCAN+rVV10. In r²SCAN+rVV10, at that k-point, the undistorted cell's highest filled orbital is 76% on Te, 17% on Sb and 7% on Si, counting only what lies within spheres about the atoms.", "No self-trapped hole was found. From the likeliest starting structure it spread too far to count as localised in both functionals, even when the forces that it exerts on the atoms were artificially increased. So the trapping energy is given as 0. A large polaron, wider than the cell, isn't ruled out."]}, "run_times": {"this_property": ["Our DFT code, r²SCAN single point, 2 runs (10 atoms): 11 s (32 k-points) and 14 s (5×5×5 k-mesh) on 4 vCPUs (Intel Xeon).", "Our DFT code, r²SCAN single point with band energies, 4 runs (10 atoms, 81 k-points): from 13 s (bands at 38 k-points) to 41 s (bands at 90 k-points) on 4 vCPUs (Intel Xeon), summing to 91 s.", "Our DFT code, r²SCAN DFPT Γ-point phonons, permittivity and Born charges with their ground state (10 atoms, 5×5×5 k-mesh, further k-points of its own for the field's response): 8.8 min on 4 vCPUs (Intel Xeon 6975P-C)."]}}